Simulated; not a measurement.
{"material": "amorphous SiO₂/largely crystalline HfO₂ with an oxide layer of 50% Rb and 50% Ta", "family": "dipole layers between amorphous silica and largely crystalline hafnia", "design": {"dopant": "Rb", "codopant": "Ta", "share": 50}, "added_cations_1e14_per_cm2": {"Rb": 3.63, "Ta": 3.63}, "method": "Learned potentials made this structure. NEP89 quenched the two films, and PET-MAD relaxed them, and then, with every mass set to 25 u, melted the middle of the stack at 5000 K, held it at 3200 K for 4.5 ps, cooled it to 1400 K in 9 ps and then to 100 K, and relaxed it. r²SCAN at 500 eV (PAW, Γ point, dipole correction) then relaxed it for up to 12 steps, towards 0.12 eV/Å. Atoms tagged 0 stayed where the potentials put them, and those tagged 2 moved as one body. The undoped stacks' and crystalline oxides' values were calculated beforehand in the DFT code, with the same PAW files. A threshold shift is the vacuum step of a blank, which is the same stack with a layer of HfO₂, less this stack's.", "check_against_measurements": "This method missed its check: for six elements, differences between mean shifts were 0.32 V off, where 0.25 was allowed and predicting no change gives 0.44. That supports a large change's direction, and not its size. The other quantities are unchecked. No measured shift was compared for Rb.", "limits": "There is no silicon channel, gate metal or fixed charge, and the layer was put at the interface by hand. The potentials have no explicit long-range electrostatics. PET-MAD's energies favour large dipoles more than r²SCAN's do, so it probably exaggerates differences between layers. The slab's free faces can set its gap. The melt's height is fixed by an assumed volume for each oxide, which the added thickness mostly repeats.", "note": "This is one small glass. Its step scatters from glass to glass by 0.6 to 1.2 V, depending on the layer, so only the mean of many is a prediction. A state's shares are as the DFT code divides it among the atoms, and another division would give other shares.", "zero_of_the_shifts": "The blank only adds HfO₂ to HfO₂, which should shift nothing, yet its vacuum step lies 0.26 ± 0.05 V from that of the stack with no layer, for an unknown cause. So the zero of these shifts is unsure by about that much, and those from the blank were mostly more negative than the measured ones.", "threshold_shift_of_all_cells_V": {"mean": -1.18, "standard_error": 0.084, "cells": 128, "mean_from_the_stack_with_no_layer": -0.916}, "r2SCAN": {"vacuum_step_hafnia_less_silica_eV": -0.03, "slab_gap_eV": 3.813, "highest_filled_state_shares": {"O": 0.96, "Si": 0.0, "Hf": 0.04, "Ta": 0.0, "Rb": 0.0}, "lowest_empty_state_shares": {"O": 0.33, "Si": 0.0, "Hf": 0.11, "Ta": 0.55, "Rb": 0.01}, "threshold_shift_V": -0.921, "largest_force_left_eV_per_angstrom": 0.081, "dopants": {"Rb": {"effective_coordination_number": 6.03, "oxygen_bond_angstrom": 2.979, "share_of_its_oxygens_on_Si": 0.46, "share_of_its_oxygens_on_Hf": 0.42}, "Ta": {"effective_coordination_number": 5.04, "oxygen_bond_angstrom": 1.944, "share_of_its_oxygens_on_Si": 0.05, "share_of_its_oxygens_on_Hf": 0.79}}, "Si_O_Si_bridges": 47, "oxygens_on_one_Si": 2, "O_O_bonds": 0}, "structure_from_the_learned_potentials": {"cell_angstrom": [10.5, 10.5, 30.0], "elements": "O O O O Si O O Si O O O Si O O Si O O Si O O O O O O O O O O Si O Si O Si O O Si O Si O O O O Si O Si O O Si O O Si Si Si O O Si O O O O O Si Si O Si Si O Si Si Si O O O O O O O O O O Hf Hf Hf Hf Hf O Hf O O Hf Hf O O O O O O O O Hf O O O Hf Hf O Hf O O Hf Hf O Hf O O Hf O O O O O O Hf O O Hf Hf Hf O O Hf Hf Hf O Hf O O O O O O O O O O O Ta O Ta O Rb Rb Ta O O O O O Ta Rb O O Rb O", "tags": "01000010101100001000110010110110011101110110101010101000111111100011011021212121222121112212122222112212122111122221211112211211211122221111122111111111111111111111", "positions_angstrom": [[1.927, 1.31, 7.896], [8.312, 8.41, 12.443], [3.949, 4.829, 6.124], [0.362, 1.265, 5.775], [1.901, 1.433, 6.263], [4.692, 8.739, 5.64], [6.7, 6.355, 12.546], [2.369, 4.428, 6.254], [1.127, 1.588, 12.528], [0.579, 6.617, 7.698], [1.185, 6.593, 12.083], [5.534, 5.47, 11.832], [9.398, 4.539, 7.476], [5.057, 4.369, 8.325], [8.849, 8.543, 6.32], [2.846, 0.21, 5.748], [0.872, 9.487, 12.38], [0.757, 1.27, 9.012], [10.086, 7.746, 5.599], [2.122, 8.178, 6.119], [9.202, 0.419, 12.478], [9.169, 5.809, 12.052], [7.41, 8.107, 5.687], [7.438, 3.297, 8.701], [5.322, 2.674, 10.271], [5.612, 6.641, 6.934], [4.895, 7.905, 9.764], [2.51, 8.353, 10.603], [5.364, 5.053, 6.894], [0.463, 4.038, 12.114], [4.433, 2.8, 11.622], [6.166, 9.104, 7.759], [8.04, 3.655, 7.224], [2.889, 3.151, 11.38], [0.106, 5.234, 9.823], [8.917, 8.338, 9.486], [9.86, 1.13, 8.208], [0.241, 0.339, 13.045], [4.508, 1.277, 12.22], [0.732, 2.51, 10.023], [2.357, 2.89, 5.701], [8.373, 9.758, 10.135], [8.043, 6.913, 11.784], [6.804, 4.389, 6.413], [1.307, 2.824, 11.503], [1.598, 4.3, 7.71], [4.49, 9.106, 12.091], [5.981, 8.136, 6.451], [6.723, 10.493, 12.073], [1.528, 5.65, 5.5], [5.206, 10.467, 11.526], [9.491, 1.085, 6.62], [6.083, 3.82, 9.425], [8.904, 10.156, 6.169], [3.611, 9.394, 7.946], [0.962, 7.053, 6.181], [5.082, 4.035, 12.501], [10.398, 8.183, 10.127], [7.968, 7.206, 10.18], [1.059, 10.465, 9.952], [6.293, 5.047, 10.458], [8.182, 9.897, 11.742], [3.956, 7.886, 11.095], [8.875, 8.168, 7.894], [4.966, 9.235, 8.837], [0.256, 5.11, 8.214], [4.218, 6.423, 11.74], [0.219, 5.554, 11.457], [3.306, 9.262, 6.347], [1.084, 9.063, 10.795], [5.132, 10.457, 9.904], [8.444, 2.309, 6.4], [2.507, 6.53, 24.438], [0.64, 8.008, 18.553], [2.503, 1.281, 24.441], [5.943, 10.34, 17.199], [6.005, 8.97, 24.497], [9.515, 7.886, 20.447], [4.252, 1.32, 22.487], [6.191, 7.941, 20.648], [9.506, 5.159, 22.967], [4.255, 2.574, 24.071], [0.756, 7.822, 24.068], [9.459, 3.908, 18.239], [7.754, 7.823, 24.068], [2.409, 2.41, 19.488], [0.724, 6.44, 20.205], [9.59, 0.156, 20.804], [7.754, 1.323, 22.486], [0.755, 2.572, 24.069], [0.821, 1.46, 20.339], [2.506, 8.971, 24.5], [7.396, 2.579, 18.372], [0.757, 4.044, 22.68], [0.751, 1.322, 22.485], [2.506, 3.722, 24.498], [9.504, 6.527, 24.439], [7.752, 6.572, 22.484], [4.646, 2.35, 16.213], [7.402, 6.19, 17.2], [6.003, 6.529, 24.439], [9.505, 3.718, 24.492], [5.114, 7.255, 18.566], [2.508, 10.409, 22.972], [9.539, 9.358, 19.036], [6.005, 1.28, 24.441], [6.005, 5.159, 22.968], [4.804, 2.298, 18.671], [9.516, 5.44, 20.922], [7.861, 6.729, 20.434], [4.12, 1.157, 20.289], [7.755, 9.296, 22.681], [6.005, 10.409, 22.971], [9.506, 8.967, 24.492], [6.006, 3.721, 24.495], [7.83, 1.481, 20.319], [4.253, 6.57, 22.482], [9.538, 9.914, 17.016], [3.061, 7.529, 17.084], [2.429, 0.254, 20.929], [5.969, 5.368, 20.824], [4.255, 4.044, 22.681], [4.255, 7.821, 24.069], [9.574, 2.602, 19.928], [5.976, 4.735, 17.276], [7.756, 2.574, 24.069], [5.999, 9.199, 19.085], [5.993, 3.985, 19.306], [4.255, 9.294, 22.682], [2.654, 7.78, 19.936], [3.219, 3.067, 17.542], [4.176, 6.52, 20.376], [9.507, 10.409, 22.969], [0.759, 9.295, 22.682], [2.506, 5.158, 22.968], [7.755, 4.045, 22.68], [5.835, 0.089, 20.694], [8.896, 5.135, 16.571], [6.215, 2.635, 20.738], [0.454, 5.07, 18.732], [1.992, 1.863, 16.66], [9.506, 1.277, 24.441], [0.754, 6.57, 22.484], [0.723, 0.187, 18.747], [5.83, 6.863, 16.019], [4.114, 4.964, 18.884], [6.245, 1.66, 16.945], [7.79, 5.17, 18.993], [0.384, 0.693, 16.629], [2.458, 5.456, 20.9], [1.188, 6.708, 14.924], [8.657, 3.552, 14.136], [4.428, 6.091, 17.101], [3.193, 4.811, 16.435], [9.992, 2.334, 17.086], [7.808, 7.828, 18.399], [7.293, 1.642, 15.5], [7.743, 10.359, 19.111], [2.363, 8.852, 18.233], [7.596, 9.389, 15.168], [0.224, 0.428, 14.653], [3.927, 9.953, 18.926], [3.565, 0.245, 14.796], [1.82, 9.766, 16.649]]}, "structure_after_r2SCAN": {"cell_angstrom": [10.5, 10.5, 30.0], "elements": "O O O O Si O O Si O O O Si O O Si O O Si O O O O O O O O O O Si O Si O Si O O Si O Si O O O O Si O Si O O Si O O Si Si Si O O Si O O O O O Si Si O Si Si O Si Si Si O O O O O O O O O O Hf Hf Hf Hf Hf O Hf O O Hf Hf O O O O O O O O Hf O O O Hf Hf O Hf O O Hf Hf O Hf O O Hf O O O O O O Hf O O Hf Hf Hf O O Hf Hf Hf O Hf O O O O O O O O O O O Ta O Ta O Rb Rb Ta O O O O O Ta Rb O O Rb O", "tags": "01000010101100001000110010110110011101110110101010101000111111100011011021212121222121112212122222112212122111122221211112211211211122221111122111111111111111111111", "positions_angstrom": [[1.927, 1.31, 7.896], [8.338, 8.399, 12.354], [3.949, 4.829, 6.124], [0.362, 1.265, 5.775], [1.901, 1.433, 6.263], [4.692, 8.739, 5.64], [6.718, 6.358, 12.532], [2.369, 4.428, 6.254], [1.122, 1.545, 12.52], [0.579, 6.617, 7.698], [1.224, 6.577, 11.99], [5.548, 5.453, 11.844], [9.398, 4.539, 7.476], [5.057, 4.369, 8.325], [8.849, 8.543, 6.32], [2.846, 0.21, 5.748], [0.916, 9.437, 12.286], [0.757, 1.27, 9.012], [10.086, 7.746, 5.599], [2.122, 8.178, 6.119], [9.238, 0.429, 12.175], [9.2, 5.793, 12.06], [7.41, 8.107, 5.687], [7.438, 3.297, 8.701], [5.326, 2.667, 10.282], [5.612, 6.641, 6.934], [4.927, 7.894, 9.747], [2.533, 8.313, 10.494], [5.364, 5.053, 6.894], [0.484, 4.017, 12.116], [4.443, 2.782, 11.644], [6.166, 9.104, 7.759], [8.04, 3.655, 7.224], [2.9, 3.129, 11.386], [0.085, 5.2, 9.812], [8.891, 8.292, 9.472], [9.86, 1.13, 8.208], [0.203, 0.262, 12.883], [4.504, 1.255, 12.224], [0.74, 2.494, 10.035], [2.357, 2.89, 5.701], [8.252, 9.69, 10.033], [8.069, 6.876, 11.756], [6.804, 4.389, 6.413], [1.324, 2.797, 11.517], [1.598, 4.3, 7.71], [4.466, 9.078, 12.062], [5.981, 8.136, 6.451], [6.709, 10.456, 12.042], [1.528, 5.65, 5.5], [5.185, 10.45, 11.522], [9.491, 1.085, 6.62], [6.08, 3.812, 9.431], [8.904, 10.156, 6.169], [3.611, 9.394, 7.946], [0.962, 7.053, 6.181], [5.098, 4.02, 12.513], [10.381, 8.179, 10.08], [7.992, 7.114, 10.145], [1.07, 10.437, 9.897], [6.3, 5.031, 10.466], [8.147, 9.87, 11.638], [3.959, 7.852, 11.058], [8.875, 8.168, 7.894], [4.966, 9.235, 8.837], [0.256, 5.11, 8.214], [4.233, 6.4, 11.713], [0.236, 5.522, 11.443], [3.306, 9.262, 6.347], [1.107, 9.017, 10.713], [5.106, 10.457, 9.899], [8.444, 2.309, 6.4], [2.201, 5.982, 24.085], [0.34, 7.484, 18.196], [2.197, 0.733, 24.088], [5.605, 9.866, 16.874], [5.699, 8.422, 24.144], [9.206, 7.36, 20.1], [3.946, 0.772, 22.134], [5.907, 7.445, 20.303], [9.2, 4.611, 22.613], [3.95, 2.026, 23.718], [0.45, 7.274, 23.715], [9.186, 3.45, 18.041], [7.448, 7.275, 23.715], [2.115, 1.895, 19.207], [0.437, 5.936, 19.868], [9.278, -0.373, 20.459], [7.448, 0.775, 22.133], [0.45, 2.024, 23.716], [0.518, 0.95, 20.037], [2.2, 8.423, 24.147], [7.095, 2.052, 18.069], [0.451, 3.496, 22.327], [0.445, 0.774, 22.132], [2.2, 3.174, 24.145], [9.198, 5.979, 24.086], [7.447, 6.024, 22.131], [4.335, 1.877, 15.899], [7.11, 5.647, 16.86], [5.698, 5.981, 24.085], [9.2, 3.17, 24.139], [4.811, 6.716, 18.231], [2.202, 9.861, 22.618], [9.237, 8.835, 18.692], [5.699, 0.732, 24.088], [5.699, 4.611, 22.614], [4.504, 1.777, 18.359], [9.224, 4.886, 20.527], [7.549, 6.22, 20.092], [3.793, 0.612, 19.948], [7.449, 8.748, 22.328], [5.699, 9.861, 22.618], [9.2, 8.419, 24.139], [5.7, 3.173, 24.142], [7.515, 0.938, 19.985], [3.947, 6.022, 22.128], [9.25, 9.415, 16.681], [2.782, 7.015, 16.725], [2.112, -0.297, 20.576], [5.656, 4.861, 20.472], [3.949, 3.496, 22.328], [3.949, 7.273, 23.715], [9.275, 2.09, 19.643], [5.687, 4.186, 16.94], [7.45, 2.026, 23.716], [5.703, 8.681, 18.737], [5.695, 3.45, 18.99], [3.949, 8.746, 22.329], [2.341, 7.249, 19.602], [2.939, 2.602, 17.248], [3.856, 5.978, 20.029], [9.201, 9.861, 22.616], [0.453, 8.747, 22.329], [2.2, 4.61, 22.615], [7.449, 3.497, 22.326], [5.548, -0.412, 20.333], [8.652, 4.65, 16.282], [5.941, 2.14, 20.432], [0.245, 4.564, 18.372], [1.708, 1.375, 16.433], [9.2, 0.729, 24.088], [0.448, 6.022, 22.131], [0.396, -0.306, 18.446], [5.541, 6.312, 15.655], [3.805, 4.429, 18.525], [5.932, 1.183, 16.634], [7.479, 4.66, 18.658], [0.092, 0.247, 16.423], [2.154, 4.918, 20.542], [0.716, 6.067, 15.028], [8.652, 2.918, 14.053], [4.148, 5.564, 16.752], [2.888, 4.317, 16.086], [9.693, 1.884, 16.857], [7.493, 7.31, 18.036], [6.983, 1.142, 15.19], [7.444, 9.83, 18.753], [2.08, 8.315, 17.884], [7.21, 8.848, 14.939], [-0.017, 0.217, 14.453], [3.632, 9.409, 18.591], [3.276, -0.265, 14.572], [1.504, 9.269, 16.357]]}, "run_times": ["melt and quench of 2 cells with the learned potential PET-MAD, 64 runs (164 atoms): 2,657 to 6,683 s each on 4 vCPUs (AMD EPYC, Intel Xeon).", "r²SCAN relaxation, 128 runs (164 atoms): 102 to 1,099 s each on 16 vCPUs (AMD EPYC, Intel Xeon).", "HSE06 single point, 4 runs (164 atoms): 450 to 1,037 s each on 16 vCPUs (AMD EPYC, Intel Xeon)."]}